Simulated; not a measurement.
{"formula": "La4MgAg3", "space_group": "Pmmm", "property": "orbital make-up of the electronic states", "method": {"name": "r²SCAN, with Löwdin's projections of the states", "program": "our DFT code", "known_error": "In our tests on 61 crystals, our DFT code and VASP agreed within 0.05 eV on a centre and 1 point on a share nine times in ten, but another choice of orbitals often changes a share by 10 to 60% of itself, and typically moves a centre by 0.1 eV, or by 0.3 for an early metal's d and 0.7 for a metal's p."}, "notes": ["Our DFT code projects the states on free atoms' orbitals, made orthogonal by Löwdin's method, and our own script averages over energy, so counts and shares are approximate.", "A shell's centre is the mean energy of the middle 80% of its filled states, over all its element's atoms, and its marks are the means around their 10% and 90% points. Its count includes its share of the bonds, so a formally empty shell has one too.", "Energies are from the Fermi level, and states are counted down to −12 eV, or −17 for La 5d. A shell may have gaps between its marks, so its centre is a mean and needn't be a level. Weight in a distant band can pull a mark far out, and the centre too.", "Densities of states are of both spins, and are converged to about 5%, except beside narrow peaks and in dips. Those at the Fermi level are averaged over about 0.1 eV, so beside a steep edge they take in its tail.", "The rest of the states lies in shells that aren't named, such as most elements' outer s, or in no orbital, as between the atoms. Most metals' empty p shells aren't projected on, so their neighbours' counts and shares take in part of that weight.", "The d shell of La is wide enough to take in part of the neighbours' states, so its weight in the filled states and at the Fermi level can be too high.", "The f shell of La is empty in the free atom, so its count is mixed in from other states, and its weight in the filled states and at the Fermi level depends much on the projection."], "values": {"filled_shells": {"La 5d": {"electrons_per_atom": 2.4, "centre_eV": -1.48, "lower_mark_eV": -4.2, "upper_mark_eV": -0.2}, "La 4f": {"electrons_per_atom": 0.1, "centre_eV": -1.23, "lower_mark_eV": -4.8, "upper_mark_eV": -0.1}, "Ag 4d": {"electrons_per_atom": 9.7, "centre_eV": -5.0, "lower_mark_eV": -5.3, "upper_mark_eV": -4.7}}, "states_at_the_fermi_level_per_eV_per_atom": 0.84, "mean_states_per_eV_per_atom_in_ranges_from_the_fermi_level": {"−1.5 to 0 eV": 0.71, "−0.3 to 0 eV": 0.79, "0 to 0.3 eV": 1.15, "0 to 1.5 eV": 1.39}, "shares_at_the_fermi_level_percent": {"La 5d": 73, "La 4f": 7, "Ag 4d": 3, "the rest": 17}, "states_at_the_fermi_level_per_eV_per_atom_of_its_element": {"La 5d": 1.23, "La 4f": 0.11, "Ag 4d": 0.078}}, "structure": {"cell": {"a": 3.908, "b": 5.416, "c": 10.809}, "sites": [["La", "1a", 0, 0, 0], ["La", "1c", 0, 0, 0.5], ["La", "2r", 0, 0.5, 0.2616], ["Mg", "1f", 0.5, 0.5, 0], ["Ag", "1h", 0.5, 0.5, 0.5], ["Ag", "2s", 0.5, 0, 0.2379]], "relaxed_in": "r²SCAN", "starting_structure": "a calculated one from the Alexandria database"}, "ground_state": {"method": "r²SCAN", "program": "our DFT code", "energy_above_hull_meV_per_atom": 21, "magnetic_order": "none"}, "notes_on_the_results": {"notes": ["Within 1.5 eV of the Fermi level the density of states, per eV and atom and averaged over about 0.1 eV, is highest (3.93) at the upper end of that range. Within 1.5 eV of the Fermi level it is lowest (0.25) at the lower end of that range."]}, "run_times": {"this_property": ["Our DFT code, r²SCAN single point with density of states (8 atoms, 252 k-points, 1,224-point k-mesh for the density of states): 23 s on 16 vCPUs (AMD EPYC)."]}}